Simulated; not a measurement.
{"step": "CH3CO* → CH3* + CO*", "covered_by": "O*, 14 in the cell, or 13.8 a nm²", "face": "Ru(0001)", "about": "Part of a network of reactions for the thermal atomic layer deposition of Ru on itself. The slab was cut from the crystal at rev-vdW-DF2's lattice (a = 2.711, c = 4.276 Å), and is 6.4 Å thick, with its lowest 50% of atoms held. In rev-vdW-DF2's tests of this slab with Cl, CO and an adatom, a finer k-mesh than the energies' moved an energy of adsorption by up to 0.01 eV (0.5%), a wider cell (where the site was the same) by 0.01 eV (0.6%), and more held layers by 0.07 eV (3.3%), where the percentages are of those energies' mean size.", "method": "Plane-wave PAW DFT in our DFT code. rev-vdW-DF2 made the structures and vibrations, from starts that learned potentials proposed, and r²SCAN+rVV10, optB88-vdW and RPBE are single points on those structures. optB88-vdW is close kin to rev-vdW-DF2, so their agreement shows little. RPBE has no dispersion, so it binds large fragments too weakly, to the slab and to each other. A star marks what is adsorbed. Energies are electronic, with no zero-point energy unless they say so. PET-MAD ran with D3 dispersion. The slab is Ru64, with its lowest 32 atoms held, in a cell of 1.02 nm² by 22.5 Å, with a dipole correction. Its k-mesh is 2×2 shifted for structures and 3×3 shifted for energies, which are extrapolated from a Gaussian smearing of 0.2 eV. Each energy had a search for lower electronic states. rev-vdW-DF2's also tested for a magnet, and the other methods have spin only where it found one. In a bond or a structure the slab's atoms are marked (s) and the layer's (l), and z is from the slab's highest atom under the layer alone. Atoms count as bonded within 1.22 times the sum of their covalent radii plus 0.1 Å, and hollows of different stacking aren't told apart. Wavenumbers are with the slab held still, so by the reduced mass the stretch of a bond to one of its atoms is too low, by up to about half where that atom is much the lighter. The layer is held still too, so the stretch of a heavy atom's bond to one of its light atoms can be several times too low. The layer's copies are spectators, and whatever the equation names is added to them. Every structure has that same count, which stay whole on the slab but are arranged anew, and its energy is taken against the layer alone, as its own search arranged it, which needn't be the lowest way. What is added can squeeze the spectators into the rest of a small cell, which can cost more than on a wide face at this coverage. Only a metal atom that is added, bare or in a complex, may bond to spectators, and not if one of its ligands is their like. Any other bond to one counts as another species, and so as another step. Whether such a layer would form, or last at a process's temperature, isn't tested here. Each reactant and product is at its lowest found, in a cell of its own with the whole layer.", "the_layer_alone_in_rev-vdW-DF2": {"copies_by_their_bonds": {"O to 3 Ru": 14}}, "search": "The learned potential PET-MAD began 18 scans and 40 guesses with the bonds half made, tried tops in 112 further arrangements of the spectators, and refined the lowest. DFT tried 1 of its lowest paths, and a lower one may exist. Moves between sites, of the spectators too, are taken to be faster than the step.", "known_errors": ["Against 15 barriers of small molecules on Ru, Rh, Ir and NiAl, derived from measurements (three are those of functionals that match molecular beams, one of them RPBE), the mean absolute error was 0.41 eV (46% of the mean size) in rev-vdW-DF2, 0.50 (55%) in r²SCAN+rVV10, 0.35 (39%) in optB88-vdW and 0.16 (18%) in RPBE. On average rev-vdW-DF2 put the 7 from the gas 0.56 eV (77%) too low, the 5 splittings on the surface 0.29 eV (31%) too low and the 3 recombinations 0.28 eV (22%) too high. In rev-vdW-DF2, 29 differences between them of over 0.2 eV (0.87 on average) were 58% off, and 86% had the right sign. So rev-vdW-DF2 missed our pass mark (0.2 eV and 25%, with differences under 50% off and 85% right in sign). RPBE met it. Trends between faces are barely tested. No measured case had a halogen, a precursor or a large ligand, or was on Mo or a silicide.", "That check is of clean faces. Among spectators only two values were checked, water's binding among O on Ru and CO's barrier to burning among O on Rh (with 0.44 of a layer, against the measured 0.5), and the mean absolute error was 0.18 eV (20% of the mean size) in rev-vdW-DF2, 0.33 (37%) in r²SCAN+rVV10, 0.18 (21%) in optB88-vdW and 0.27 (30%) in RPBE. These are too few for a pass.", "A lower arrangement may exist. A fragment that is no step's reactant has seldom had such a start.", "Of 161 random states and tops on covered faces, a search twice as long from another seed found one lower by over 0.1 eV for 29 (18%), by 1.12 eV at most, and only a higher one for 25. It found one for 1 of the 2 that had none.", "In 14 random cases with no spin in the narrower cells, VASP's r²SCAN+rVV10 gave the saddles' heights over their two ends within 0.008 eV of this program's on average (1.0% of their mean size), and 0.04 eV at worst."], "outcome": "The top is a saddle that was converged on DFT's forces, with a negative curvature along its mode. DFT relaxations from its two sides gave the structures before and after it. Those could stop at 0.05 eV/Å, so either may be a shelf and no true minimum.", "top_above_the_reactants_eV": {"covered": {"rev-vdW-DF2": 1.23, "r²SCAN+rVV10": 1.18, "optB88-vdW": 1.24, "RPBE": 1.31, "range": "0.13 eV, 10% of their mean size (0.06 eV without RPBE)"}, "clean": {"rev-vdW-DF2": 0.88, "r²SCAN+rVV10": 0.83, "optB88-vdW": 0.96, "RPBE": 1.06}}, "top_above_the_products_eV": {"covered": {"rev-vdW-DF2": 0.77, "r²SCAN+rVV10": 0.8, "optB88-vdW": 0.7, "RPBE": 0.57, "range": "0.23 eV, 32% of their mean size (0.10 eV without RPBE)"}, "clean": {"rev-vdW-DF2": 1.56, "r²SCAN+rVV10": 1.63, "optB88-vdW": 1.56, "RPBE": 1.7}}, "reaction_energy_eV": {"covered": {"rev-vdW-DF2": 0.45, "r²SCAN+rVV10": 0.37, "optB88-vdW": 0.54, "RPBE": 0.74, "range": "0.37 eV, 70% of their mean size (0.17 eV without RPBE)", "signs": "agree"}, "clean": {"rev-vdW-DF2": -0.68, "r²SCAN+rVV10": -0.8, "optB88-vdW": -0.6, "RPBE": -0.65}}, "rise_of_the_top_from_the_clean_face_eV": {"rev-vdW-DF2": 1.8, "r²SCAN+rVV10": 1.8, "optB88-vdW": 1.66, "RPBE": 1.94, "range": "0.28 eV, 16% of their mean size (0.14 eV without RPBE)", "signs": "agree"}, "rates": {"about": "By transition-state theory, at kT/h over the highest in free energy of the top and the two sides, with no tunnelling, diffusion or count of equivalent paths. Where two fragments meet, a constant is per site, and is to be multiplied by both coverages. The adsorbate's atoms vibrate harmonically on a rigid slab, with imaginary modes and those under 50 cm⁻¹ raised to that, which understates the entropy of what is loosely bound. They leave out the layer's own vibrations and the entropy of its arrangements.", "°C": [200, 300, 400], "forward": {"rev-vdW-DF2_zero_point_change_to_the_top_eV": -0.04, "rev-vdW-DF2_prefactor_over_the_top_at_300_°C_per_s": "2.3e+12", "log10_rate_constant_per_s": {"rev-vdW-DF2": [-0.3, 2.0, 3.5], "r²SCAN+rVV10": [0.3, 2.4, 3.9], "optB88-vdW": [-0.4, 1.8, 3.4], "RPBE": [-1.1, 1.3, 2.9], "range": [1.4, 1.1, 1.0], "range_without_RPBE": [0.7, 0.6, 0.5]}}, "backward": {"rev-vdW-DF2_zero_point_change_to_the_top_eV": 0.0, "rev-vdW-DF2_prefactor_over_the_top_at_300_°C_per_s": "5.3e+12", "log10_rate_constant_per_s": {"rev-vdW-DF2": [4.5, 5.9, 7.0], "r²SCAN+rVV10": [4.2, 5.7, 6.7], "optB88-vdW": [5.3, 6.6, 7.5], "RPBE": [6.7, 7.7, 8.5], "range": [2.5, 2.0, 1.8], "range_without_RPBE": [1.1, 0.9, 0.8]}}}, "in_rev-vdW-DF2": {"apart": {"CH3CO*": "C to 1 Ru", "CH3*": "C to 1 Ru", "CO*": "C to 3 Ru"}, "along_the_path": {"before": {"eV_against_the_top_on_the_structures_mesh": -1.23, "parting_C1–C5_Å": 1.5, "bonded": "C to 1 Ru"}, "top": {"eV_against_the_top_on_the_structures_mesh": 0.0, "parting_C1–C5_Å": 1.86, "bonded": "C to 1 Ru (×2)"}, "after": {"eV_against_the_top_on_the_structures_mesh": -0.62, "parting_C1–C5_Å": 2.56, "bonded": "C to 1 Ru; C to 3 Ru"}}, "at_the_top": {"bonds_to_the_slab_Å": {"C1–Ru(s)": [2.4], "C5–Ru(s)": [1.92]}, "own_bonds_Å": {"C1–H2": 1.09, "C1–H3": 1.09, "C1–H4": 1.09, "C1–C5": 1.86, "C5–O6": 1.17}, "bader_charge_e": 0.03, "bader_charges_e": {"C1": -0.14, "H2": 0.09, "H3": 0.09, "H4": 0.1, "C5": 0.94, "O6": -1.05}, "work_function_eV": {"the_layer_alone": 6.62, "with_it": 5.98}, "wavenumbers_cm-1": "387i 105 137 178 242 314 354 445 503 819 862 1198 1364 1398 1905 2983 3087 3104", "to_the_nearest_spectators_Å": ["H2–O(l) 2.35", "H2–O(l) 2.40", "C5–O(l) 2.64"], "structure_Å": "C1 0.00 0.00 2.63; H2 -0.65 -0.76 2.21; H3 -0.57 0.60 3.35; H4 0.90 -0.48 3.04; C5 0.96 1.47 2.03; O6 1.51 2.06 2.88; Ru(s) 0.02 0.97 0.44; O(l) -2.74 -0.55 1.16; O(l) -1.42 -2.81 1.20; O(l) -1.54 1.86 1.26"}}, "run_times": ["a search for a fragment's layers with the learned potential PET-MAD (82 atoms): 707 s on 16 vCPUs (AMD EPYC).", "anneals by molecular dynamics, and relaxations with a learned potential, and not DFT (78 atoms): 85 s on one shared H100.", "relaxations with a learned potential, and not DFT (78 atoms): 1 s on one shared H100.", "rev-vdW-DF2 relaxation of a slab in our DFT code, 4 runs (78 atoms): 42 to 55 s each on 16 vCPUs (AMD EPYC).", "rev-vdW-DF2 single point on a slab in our DFT code, with a search for lower electronic states, 3 runs (78 to 84 atoms): 23 to 387 s each on 16 vCPUs (AMD EPYC, Intel Xeon).", "a search for a fragment's poses with the learned potential PET-MAD (70 atoms): 197 s on 16 vCPUs (AMD EPYC).", "a search for a step's saddles with the learned potential PET-MAD, 2 runs (70 to 84 atoms): 778 to 2,393 s each on 16 vCPUs (AMD EPYC, Intel Xeon).", "a search for a fragment's poses among spectators with the learned potential PET-MAD (84 atoms): 338 s on 16 vCPUs (Intel Xeon).", "rev-vdW-DF2 search for a saddle and its ends in our DFT code, with the learned potential PET-MAD choosing the steps (84 atoms): 1,270 s on 16 vCPUs (Intel Xeon).", "r²SCAN+rVV10 single point on a slab in our DFT code, with a search for lower electronic states, 2 runs (78 to 84 atoms): 111 to 208 s each on 16 vCPUs (AMD EPYC).", "optB88-vdW single point on a slab in our DFT code, with a search for lower electronic states, 2 runs (78 to 84 atoms): 42 to 177 s each on 16 vCPUs (AMD EPYC, Intel Xeon).", "RPBE single point on a slab in our DFT code, with a search for lower electronic states, 2 runs (78 to 84 atoms): 42 to 44 s each on 16 vCPUs (AMD EPYC).", "rev-vdW-DF2 force constants of an adsorbate by finite differences in our DFT code (84 atoms): 1,510 s on 16 vCPUs (Intel Xeon)."]}